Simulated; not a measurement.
{"formula": "Sr4In2N", "space_group": "I4_1/amd", "property": "Raman spectrum", "method": {"name": "harmonic modes at Γ, from force constants by perturbation theory in r²SCAN", "program": "The DFT code, with our own scripts for the modes and their symmetries", "known_error": "In our tests on 8 metals, half of 23 measured Raman lines were met within 2.1%, but three were 13 to 15% off."}, "notes": ["Only a few kinds of bond are examined in naming a mode's motion, so it may also stretch others.", "The lines' areas aren't calculated.", "The k-points can move a metal's low modes far: in our tests a denser mesh raised one by half in one metal, and made a large imaginary one real in another."], "caution": "Some of these results are doubtful; see the notes after them.", "values": {"lines_allowed_by_symmetry": 14, "strongest_line_cm-1": null, "strongest_line_percent_of_area": null, "strongest_line_efficiency_1e-9_per_cm_per_sr": null, "total_efficiency_1e-9_per_cm_per_sr": null, "lines": [{"frequency_cm-1": 40, "symmetry": "Eg", "kinetic_energy_and_motion": "Sr 68%, In 30%"}, {"frequency_cm-1": 59, "symmetry": "B1g", "kinetic_energy_and_motion": "Sr 97%"}, {"frequency_cm-1": 69, "symmetry": "Eg", "kinetic_energy_and_motion": "In 57%, Sr 43%"}, {"frequency_cm-1": 73, "symmetry": "Eg", "kinetic_energy_and_motion": "In 76%, Sr 24%"}, {"frequency_cm-1": 74, "symmetry": "A1g", "kinetic_energy_and_motion": "Sr 100%"}, {"frequency_cm-1": 89, "symmetry": "B1g", "kinetic_energy_and_motion": "In 97%"}, {"frequency_cm-1": 90, "symmetry": "Eg", "kinetic_energy_and_motion": "Sr 74%, In 26%"}, {"frequency_cm-1": 91, "symmetry": "A1g", "kinetic_energy_and_motion": "In 99%"}, {"frequency_cm-1": 109, "symmetry": "Eg", "kinetic_energy_and_motion": "Sr 88%"}, {"frequency_cm-1": 156, "symmetry": "B1g", "kinetic_energy_and_motion": "Sr 97%"}, {"frequency_cm-1": 156, "symmetry": "Eg", "kinetic_energy_and_motion": "Sr 100%"}, {"frequency_cm-1": 163, "symmetry": "A1g", "kinetic_energy_and_motion": "Sr 99%"}, {"frequency_cm-1": 247, "symmetry": "Eg", "kinetic_energy_and_motion": "N 97%; stretches Sr–N"}, {"frequency_cm-1": 353, "symmetry": "B1g", "kinetic_energy_and_motion": "N 97%; stretches Sr–N"}], "optical_modes_by_where_symmetry_allows_them": {"Raman": "3A1g + 4B1g + 7Eg", "infrared": "3A2u + 6Eu", "neither Raman nor infrared": "3B2u"}}, "structure": {"origin_choice": 2, "cell": {"a": 5.237, "c": 30.694}, "sites": [["Sr", "8e", 0, 0.25, 0.1253], ["Sr", "8e", 0, 0.25, 0.793], ["In", "8e", 0, 0.25, 0.2835], ["N", "4a", 0, 0.75, 0.125]], "relaxed_in": "r²SCAN", "starting_structure": "a calculated one from the Materials Project"}, "ground_state": {"method": "r²SCAN", "program": "dft", "energy_above_hull_meV_per_atom": 0, "magnetic_order": "none"}, "notes_on_the_results": {"notes": ["In r²SCAN the crystal has no gap, so any laser would be in resonance.", "Its stability wasn't tested further by a spectrum from frozen waves."]}, "run_times": {"this_property": ["r²SCAN DFPT Γ-point phonons with their ground state (14 atoms, 200 k-points): 31 min on 16 vCPUs (AMD EPYC)."]}}